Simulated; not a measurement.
{"formula": "Mg3MoN3", "space_group": "Cmcm", "property": "Raman spectrum", "method": {"name": "harmonic modes at Γ, from force constants by displacements in r²SCAN", "program": "The DFT code, with our own scripts for the modes and their symmetries", "known_error": "In our tests on 11 magnets with a gap, ten of them with a U, half of 62 measured Raman lines were met within 1.2%, and nine in ten within 3.8%."}, "notes": ["Only a few kinds of bond are examined in naming a mode's motion, so it may also stretch others.", "Scattering by magnons is left out.", "The remaining notes are on the crystal's structure and ground state.", "r²SCAN can choose the wrong magnetic order, or give one to a crystal that really has none."], "caution": "The crystal's structure or ground state is in some doubt; see the notes after the results.", "structure": {"cell": {"a": 8.281, "b": 9.067, "c": 4.449}, "sites": [["Mg", "4c", 0, 0.1077, 0.25], ["Mg", "8g", 0.24, 0.3799, 0.25], ["Mo", "4c", 0, 0.6603, 0.25], ["N", "4c", 0, 0.8719, 0.25], ["N", "8g", 0.2275, 0.6198, 0.25]], "relaxed_in": "r²SCAN", "starting_structure": "a guess, made by putting other elements into a known structure and scaling its cell"}, "values": {"lines_allowed_by_symmetry": 21, "strongest_line_cm-1": null, "strongest_line_percent_of_area": null, "strongest_line_efficiency_1e-9_per_cm_per_sr": null, "total_efficiency_1e-9_per_cm_per_sr": null, "lines": [{"frequency_cm-1": 126, "symmetry": "Ag", "kinetic_energy_and_motion": "Mo 83%"}, {"frequency_cm-1": 129, "symmetry": "B3g", "kinetic_energy_and_motion": "Mo 96%"}, {"frequency_cm-1": 140, "symmetry": "B1g", "kinetic_energy_and_motion": "Mg 47%, Mo 39%"}, {"frequency_cm-1": 214, "symmetry": "B1g", "kinetic_energy_and_motion": "Mg 60%, Mo 30%"}, {"frequency_cm-1": 259, "symmetry": "Ag", "kinetic_energy_and_motion": "Mg 98%"}, {"frequency_cm-1": 259, "symmetry": "B2g", "kinetic_energy_and_motion": "Mg 85%, N 15%"}, {"frequency_cm-1": 271, "symmetry": "B3g", "kinetic_energy_and_motion": "Mg 82%, N 18%"}, {"frequency_cm-1": 273, "symmetry": "B1g", "kinetic_energy_and_motion": "Mg 88%"}, {"frequency_cm-1": 282, "symmetry": "B1g", "kinetic_energy_and_motion": "Mg 62%, N 26%"}, {"frequency_cm-1": 321, "symmetry": "Ag", "kinetic_energy_and_motion": "Mg 92%"}, {"frequency_cm-1": 350, "symmetry": "B3g", "kinetic_energy_and_motion": "Mg 92%"}, {"frequency_cm-1": 369, "symmetry": "Ag", "kinetic_energy_and_motion": "Mg 98%"}, {"frequency_cm-1": 398, "symmetry": "B3g", "kinetic_energy_and_motion": "N 77%, Mg 22%"}, {"frequency_cm-1": 405, "symmetry": "B1g", "kinetic_energy_and_motion": "N 65%, Mg 34%"}, {"frequency_cm-1": 409, "symmetry": "B2g", "kinetic_energy_and_motion": "N 85%, Mg 15%"}, {"frequency_cm-1": 425, "symmetry": "Ag", "kinetic_energy_and_motion": "N 98%"}, {"frequency_cm-1": 476, "symmetry": "B3g", "kinetic_energy_and_motion": "N 99%"}, {"frequency_cm-1": 545, "symmetry": "B1g", "kinetic_energy_and_motion": "N 95%"}, {"frequency_cm-1": 614, "symmetry": "B1g", "kinetic_energy_and_motion": "N 79%, Mo 16%; stretches Mo–N"}, {"frequency_cm-1": 676, "symmetry": "Ag", "kinetic_energy_and_motion": "N 90%; stretches Mo–N"}, {"frequency_cm-1": 828, "symmetry": "Ag", "kinetic_energy_and_motion": "N 99%; stretches Mo–N"}], "optical_modes_by_where_symmetry_allows_them": {"Raman": "7Ag + 7B1g + 2B2g + 5B3g", "infrared": "4B1u + 6B2u + 6B3u", "neither Raman nor infrared": "2Au"}}, "ground_state": {"method": "r²SCAN", "program": "dft", "energy_above_hull_meV_per_atom": 217, "magnetic_order": "antiferromagnetic"}, "notes_on_the_results": {"notes": ["The lines' areas aren't calculated. The DFT code gives a magnet's only in a GGA, and in PBEsol without a U this one has no gap, or almost none.", "A separate calculation of its harmonic spectrum, by frozen waves, found no imaginary mode at its own wavevectors.", "The remaining notes are on the crystal's structure and ground state.", "Calculated moments can open a gap as narrow as this crystal's in one that is really a metal, as r²SCAN's do in TaSe₂, though a real gap may also be wider."]}, "run_times": {"this_property": ["r²SCAN finite-difference Γ-point phonons with their ground state (14 atoms, 216 k-points, spin-polarised): 4.7 min on 16 vCPUs (AMD EPYC).", "PBEsol single point (14 atoms, 54 k-points, spin-polarised): 19 s on 4 vCPUs (Intel Xeon).", "Together these used 76 vCPU-minutes."]}}